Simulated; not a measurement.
{"formula": "BaCu6As2", "space_group": "P4/mmm", "property": "electric field gradients and quadrupole couplings", "method": {"name": "r²SCAN", "program": "dft", "known_error": "In our tests on 74 crystals, 83 quadrupole couplings of various elements lay typically 10% from the measured ones, and within 25% four times in five, though small ones can be far off."}, "caution": "Some of these results are doubtful; see the notes after them.", "structure": {"cell": {"a": 4.158, "c": 8.801}, "sites": [["Ba", "1a", 0, 0, 0], ["Cu", "1b", 0, 0, 0.5], ["Cu", "1d", 0.5, 0.5, 0.5], ["Cu", "4i", 0, 0.5, 0.3429], ["As", "2h", 0.5, 0.5, 0.2032]], "relaxed_in": "r²SCAN", "starting_structure": "a calculated one from the Materials Project"}, "values": {"sites": null}, "ground_state": {"method": "r²SCAN", "program": "dft", "energy_above_hull_meV_per_atom": 14, "magnetic_order": "none"}, "notes_on_the_results": {"notes": ["The gradients are for atoms at rest. Vzz is the tensor's principal value of largest size, in 10²¹ V/m², and η its asymmetry. C_Q is the size of eQVzz/h, for ⁶³Cu, which has spin 3/2 and Q = −220 mb (Stone, IAEA, INDC(NDS)-0833, 2021). A site's number counts its element's sites in the structure's order. None is given as a value, since a gradient at Cu didn't settle.", "At Cu1, Vzz = +2.01 along c and η = 0, so ⁶³Cu has C_Q = 10.7 MHz and its NQR line at 5.35 MHz.", "The gradient at Cu2 didn't settle, since its Vzz of about +0.03 changes by 0.07 on a coarser mesh of k-points.", "At Cu3, Vzz = +3.20 at right angles to c and η = 0.63, so ⁶³Cu has C_Q = 17.0 MHz and its NQR line at 9.06 MHz.", "By Löwdin's projections, Cu1's d orbitals hold 9.84 electrons, and dxy + dx²−y² − (dxz + dyz)/2 − dz² is −0.02, with z along the axis of Vzz; Cu3's d orbitals hold 9.77 electrons, and dxy + dx²−y² − (dxz + dyz)/2 − dz² is −0.04, with z along the axis of Vzz. These counts move charge from anions to cations, so they compare only between sites with like neighbours, and to about 0.03 electron. A positive imbalance makes Vzz more positive, but uneven p orbitals, which aren't counted, often outweigh it.", "Vzz at other sites: Ba −3.50, As +10.1.", "At another element's site that isn't called unsure, a coarser mesh of k-points may change the gradient by up to a quarter, or by 0.04 × 10²¹ V/m² where it is small."]}, "run_times": {"this_property": ["r²SCAN single point with electric field gradients (9 atoms, 2,700 k-points): 21 s on 16 vCPUs (AMD EPYC).", "r²SCAN single point with electric field gradients (9 atoms, 1,210 k-points): 28 s on 4 vCPUs (AMD EPYC).", "r²SCAN single point (9 atoms, 576 k-points): 28 s on 4 vCPUs (AMD EPYC).", "Together these used 9.3 vCPU-minutes."]}}